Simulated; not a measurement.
{"formula": "Zr3MnNi8", "space_group": "R3m", "property": "relaxed structure and formation energy", "method": {"name": "r²SCAN", "program": "dft", "known_error": "On magnetic metals in our tests, it missed measured formation enthalpies by 0.08 eV per atom and volumes by 2% on average. Its competing phases and elements may have used any of our builds. Put on one zero, their energies agreed within 0.13 meV per atom in nine of ten, but about one magnetic run in fifty ended in another state."}, "notes": ["A learned potential took the relaxation's first steps, and DFT finished it. No distortion of lower symmetry was looked for, except any that an order of spins or orbitals brings, so the crystal may be unstable against one.", "The hull is built from a list of measured and predicted phases of these elements, in the same method. Most of those were relaxed by a learned potential and then loosely by DFT, which in a few left the potential's cell as it was.", "In our tests the cohesive energies of 22 transition metals missed by 0.4 eV per atom on average, and a compound carries its elements' errors in proportion.", "The states at the Fermi level are averaged over about 0.1 eV.", "A label such as Zr1 counts that element's sites, in the structure's order.", "Our list of phases has no other structure of this formula, so none was compared.", "r²SCAN can give a metal moments that are too large, or that the real one lacks, and can choose the wrong order."], "values": {"formation_energy_eV_per_atom": -0.407, "energy_above_hull_meV_per_atom": 12, "cohesive_energy_eV_per_atom": 5.2, "band_gap_eV": 0.0, "states_at_fermi_level_per_eV_per_atom": 0.59, "unenhanced_sommerfeld_coefficient_mJ_per_K2_per_mol_of_atoms": 1.39, "density_g_per_cm3": 8.3, "volume_Å3_per_atom": 13.3, "magnetic_order": "ferromagnetic", "kind_of_order_is_decided_in_this_method": true, "net_moment_μB_per_formula_unit": 5.08, "dimensions_of_bonding": 3, "is_polar": true, "nearest_neighbours_Å": {"Ni–Ni": 2.38, "Zr–Ni": 2.71, "Mn–Ni": 2.73}, "neighbours": {"Zr1": "12 Ni (3 at 2.71, 3 at 2.81 and 6 at 2.92 Å), 3 Mn at 2.87 Å and 1 Zr at 3.04 Å", "Zr2": "12 Ni (6 at 2.79, 3 at 2.84 and 3 at 2.92 Å) and 4 Zr (1 at 3.04 and 3 at 3.07 Å)", "Zr3": "12 Ni (6 at 2.72, 3 at 2.88 and 3 at 3.04 Å), 1 Mn at 2.88 Å and 3 Zr at 3.07 Å", "Mn": "12 Ni (3 at 2.73, 3 at 2.81 and 6 at 2.90 Å) and 4 Zr (3 at 2.87 and 1 at 2.88 Å)", "Ni1": "6 Ni (3 at 2.40 and 3 at 2.43 Å), 3 Zr at 2.81 Å and 3 Mn at 2.81 Å [icosahedron]", "Ni2": "6 Ni (3 at 2.42 and 3 at 2.44 Å) and 6 Zr (3 at 2.84 and 3 at 2.88 Å) [icosahedron]", "Ni3": "6 Ni (2 at 2.41, 3 at 2.42 and 1 at 2.43 Å), 1 Mn at 2.73 Å and 5 Zr (2 at 2.79, 2 at 2.92 and 1 at 3.04 Å) [icosahedron]", "Ni4": "6 Ni (2 at 2.38, 1 at 2.40 and 3 at 2.44 Å), 4 Zr (1 at 2.71, 2 at 2.72 and 1 at 2.92 Å) and 2 Mn at 2.90 Å [icosahedron]"}, "lowest_mixture_of_other_formulas": [{"formula": "ZrNi3", "space_group": "P6_3/mmc", "share_of_atoms": 0.667, "formation_energy_eV_per_atom": -0.441, "structure_is_from": "the Materials Project"}, {"formula": "MnNi", "space_group": "Pm-3m", "share_of_atoms": 0.167, "formation_energy_eV_per_atom": -0.292, "structure_is_from": "the Materials Project"}, {"formula": "ZrNi", "space_group": "Cmcm", "share_of_atoms": 0.167, "formation_energy_eV_per_atom": -0.456, "structure_is_from": "the Materials Project"}], "energy_above_that_mixture_meV_per_atom": 12}, "structure": {"cell": {"a": 4.822, "c": 23.778}, "sites": [["Zr", "3a", 0, 0, 0], ["Zr", "3a", 0, 0, 0.1278], ["Zr", "3a", 0, 0, 0.516], ["Mn", "3a", 0, 0, 0.6373], ["Ni", "3a", 0, 0, 0.3188], ["Ni", "3a", 0, 0, 0.8188], ["Ni", "9b", 0.1663, 0.8337, 0.4024], ["Ni", "9b", 0.1685, 0.8315, 0.9026]], "relaxed_in": "r²SCAN", "before_relaxation": {"source": "a calculated one from the Alexandria database", "space_group": "R3m", "cell": {"a": 4.863, "c": 23.968}, "sites": [["Zr", "3a", 0, 0, 0], ["Zr", "3a", 0, 0, 0.1279], ["Zr", "3a", 0, 0, 0.5166], ["Mn", "3a", 0, 0, 0.638], ["Ni", "3a", 0, 0, 0.3187], ["Ni", "3a", 0, 0, 0.8186], ["Ni", "9b", 0.1663, 0.8337, 0.4023], ["Ni", "9b", 0.1683, 0.8317, 0.9025]]}}, "notes_on_the_results": {"notes": ["The formation energy is relative to ω-Zr (lower in r²SCAN than its usual form), antiferromagnetic δ-Mn (lower in r²SCAN than its usual form) and ferromagnetic fcc Ni."]}, "run_times": {"relaxation_and_ground_state": ["The learned potential PET-OMat, first guess at the structure, which DFT may not use (12 atoms): 8 s on 4 vCPUs (AMD EPYC).", "r²SCAN single point, 3 runs (12 atoms, spin-polarised): from 21 s (64 k-points) to 36 s (256 k-points, light settings) on 4 vCPUs (Intel Xeon), summing to 86 s.", "r²SCAN single point, 8 runs (spin-polarised): from 17 s (12 atoms, 784 k-points) to 1.7 min (48 atoms, 196 k-points) on 16 vCPUs, summing to 5.5 min.", "r²SCAN relaxation (12 atoms, 256 k-points, spin-polarised, 5 steps): 19 s on 16 vCPUs (AMD EPYC).", "r²SCAN single point with band energies (12 atoms, 784 k-points, bands at 154 k-points, spin-polarised): 40 s on 16 vCPUs (AMD EPYC).", "Together these used 1.8 vCPU-hours."]}}